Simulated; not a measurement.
{"formula": "GeRuS", "space_group": "Pmn2_1", "property": "Seebeck coefficient against doping and temperature", "of": {"carriers": "holes"}, "method": {"name": "Boltzmann equation at a constant relaxation time, on r²SCAN's bands with spin–orbit coupling", "program": "The DFT code and BoltzTraP2 26.3.1", "known_error": "In our tests on 18 doped crystals with gaps under 1 eV in r²SCAN, it missed 76 measured coefficients by 24 μV/K in the median, and nine in ten by under 100. Our checks add no k-points between the lines that a note describes, so a value can occasionally be off by several times what they show, above all where many bands cross near an edge, as in a supercell."}, "notes": ["The undoped values hang on the gap, and the coefficient above all on the assumption that electrons and holes have the same relaxation time. At 300 K they hold only for a perfect crystal, since a real one's defects can outnumber so few carriers.", "Each mass is that of one parabolic band with as many holes and the same conductivity or Seebeck coefficient. Those are of the holes alone, and count the undoped crystal's own among them.", "The values without an axis are for grains of all orientations side by side.", "While one sign of carrier conducts, the coefficient depends on how the relaxation time changes with energy, and not on its length. The second set of values has scattering in proportion to the density of states, which in doped crystals missed measurements by more, nearly always falling short, and sometimes had the wrong sign.", "Doping only moves the Fermi level in the static crystal's bands, which is crude at 10²¹ per cm³. Phonon drag and polarons are left out, and whether the crystal can be so doped or so heated isn't calculated."], "caution": "Some of these results are doubtful; see the notes after them.", "values": {"net_doping_per_cm3": [1e+18, 1e+19, 1e+20, 1e+21], "seebeck_coefficient_microvolt_per_K": {"300 K": [558, 363, 186, 59], "600 K": [593, 473, 281, 118], "900 K": [-68, 291, 344, 172]}, "seebeck_coefficient_with_scattering_by_density_of_states_microvolt_per_K": {"300 K": [480, 284, 110, 18], "600 K": [529, 390, 200, 46], "900 K": [null, 264, 258, 85]}, "seebeck_coefficient_by_axis_microvolt_per_K": {"a": {"300 K": [542, 347, 178, 73], "600 K": [485, 478, 290, 134], "900 K": [-342, 54, 349, 184]}, "b": {"300 K": [580, 384, 203, 67], "600 K": [639, 493, 300, 134], "900 K": [null, 400, 371, 197]}, "c": {"300 K": [554, 358, 181, 49], "600 K": [605, 460, 268, 101], "900 K": [49, 343, 324, 147]}}, "conductivity_over_relaxation_time_1e18_per_ohm_m_s": {"300 K": [0.021, 0.21, 2.0, 15], "600 K": [0.019, 0.17, 1.6, 13], "900 K": [0.15, 0.19, 1.2, 10]}, "conductivity_over_relaxation_time_by_axis_1e18_per_ohm_m_s": {"a": {"300 K": [0.011, 0.11, 1.0, 8.2], "600 K": [0.01, 0.087, 0.84, 7.1], "900 K": [0.15, 0.13, 0.67, 5.8]}, "b": {"300 K": [0.016, 0.16, 1.6, 15], "600 K": [0.016, 0.15, 1.5, 13], "900 K": [0.11, 0.17, 1.2, 11]}, "c": {"300 K": [0.036, 0.36, 3.4, 23], "600 K": [0.029, 0.27, 2.6, 19], "900 K": [0.18, 0.26, 1.8, 14]}}, "undoped_seebeck_coefficient_microvolt_per_K": {"300 K": null, "600 K": null, "900 K": -122}, "undoped_seebeck_coefficient_with_scattering_by_density_of_states_microvolt_per_K": {"300 K": null, "600 K": null, "900 K": null}, "undoped_seebeck_coefficient_by_axis_microvolt_per_K": {"a": {"300 K": null, "600 K": -416, "900 K": -377}, "b": {"300 K": null, "600 K": null, "900 K": null}, "c": {"300 K": 322, "600 K": 116, "900 K": -3}}, "undoped_conductivity_over_relaxation_time_1e18_per_ohm_m_s": {"300 K": 2.7e-06, "600 K": 0.0078, "900 K": 0.15}, "undoped_conductivity_over_relaxation_time_by_axis_1e18_per_ohm_m_s": {"a": {"300 K": null, "600 K": 0.0076, "900 K": 0.16}, "b": {"300 K": null, "600 K": 0.0056, "900 K": 0.11}, "c": {"300 K": 3.9e-06, "600 K": 0.01, "900 K": 0.18}}, "undoped_carriers_of_each_sign_per_cm3": {"300 K": 67000000000000.0, "600 K": 2.2e+17, "900 K": 4.9e+18}, "fermi_level_below_the_valence_band_top_eV": {"300 K": [-0.1, -0.04, 0.03, 0.17], "600 K": [-0.27, -0.15, -0.02, 0.14], "900 K": [-0.34, -0.28, -0.11, 0.09]}, "conductivity_mass_in_electron_masses": {"300 K": [1.3, 1.3, 1.4, 1.8], "600 K": [1.7, 1.7, 1.7, 2.2], "900 K": [2.2, 2.2, 2.3, 2.8]}, "seebeck_mass_in_electron_masses": {"300 K": [1.7, 1.7, 1.8, 2.0], "600 K": [2.0, 2.0, 2.0, 2.2], "900 K": [2.3, 2.3, 2.3, 2.5]}, "highest_power_factor_over_relaxation_time_1e10_W_per_m_K2_s": {"300 K": 8.1, "600 K": 19, "900 K": 30}, "doping_at_that_power_factor_per_cm3": {"300 K": 3e+20, "600 K": 6e+20, "900 K": 1e+21}, "seebeck_coefficient_at_that_power_factor_microvolt_per_K": {"300 K": 126, "600 K": 153, "900 K": 172}, "gap_of_these_bands_eV": 0.7}, "structure": {"cell": {"a": 8.892, "b": 6.09, "c": 5.286}, "sites": [["Ge", "2a", 0, 0.1053, 0], ["Ge", "4b", 0.1599, 0.6051, 0.1683], ["Ru", "2a", 0, 0.7513, 0.811], ["Ru", "4b", 0.1678, 0.2412, 0.3454], ["S", "2a", 0, 0.3654, 0.657], ["S", "4b", 0.1737, 0.869, 0.5116]], "relaxed_in": "r²SCAN", "starting_structure": "a calculated one from the Alexandria database"}, "ground_state": {"method": "r²SCAN", "program": "dft", "energy_above_hull_meV_per_atom": 0, "magnetic_order": "none"}, "notes_on_the_results": {"notes": ["The undoped crystal's own electrons and holes change the coefficient by 10 μV/K or more up to 10¹⁸ per cm³ at 600 K and up to 10¹⁹ at 900 K, and the second set's often at heavier doping and lower temperature too. Those values, of which some even have their sign reversed, hang on the gap, and on giving electrons and holes the same relaxation time. r²SCAN usually makes a gap too narrow.", "The bands have a gap of 0.70 eV, against a gap of 0.76 eV without spin–orbit coupling.", "Within 0.3 eV of their top, the valence bands have maxima at a point near k = (0.33, 0.5, 0) (2 valleys, in one spin–orbit branch), at the zone-boundary point k = (0.5, 0.5, 0) (one valley, in one spin–orbit branch, 0.09 eV lower), at the zone-boundary point k = (0.5, 0.5, 0) (one valley, 0.26 eV lower) and at the zone-boundary point k = (0.5, 0.5, 0.5) (one valley, in one spin–orbit branch, 0.29 eV lower). Here k is in the reciprocal axes of the conventional cell. Valleys with a barrier of under 15 meV between them count as one. Where the coupling parts the spins, a valley that is named for a point may lie beside it. Where two bands cross, the interpolation can make the crossing look like a valley.", "The sums count the calculated bands' states within 1.2 eV of the band edges, with BoltzTraP2's limit on the Fermi function's argument (fd._FD_XMAX) set to 60. For the second set, our script finds the mean squared velocity at each energy in bins of 0.005 meV, on up to eight randomly shifted k-meshes.", "BoltzTraP2 interpolated the bands from 533 k-points that symmetry leaves distinct, and misses further points near the edges by about 1 meV. The crystal's lattice planes lie up to 8.9 Å apart, so each k-point near a band edge was put on a line of 12 across the zone, at right angles to those planes. As a check, the sums were repeated with lines of half as many, and with a Fourier series that is smoother from one line to the next, each time with other random shifts. That changes the given tables of Seebeck coefficients and conductivities by 5% or less, with a coefficient's size taken as at least 86 μV/K and at most 500. Any that it changes by over 5%, or doesn't give, is null, as is an axis's coefficient wherever its conductivity is. So is any mass or power factor that rests on one, or itself changes by over 10%, or whose best doping isn't settled.", "The highest power factor is sought among the dopings of 10¹⁷ to 10²¹ per cm³ that give the coefficient the carriers' own sign, and leave the Fermi level within 0.5 eV of the gap. At 900 K it is still rising at one of those limits.", "The remaining notes are on the crystal's structure and ground state.", "At its size, the gap in r²SCAN is typically 20 to 40% too narrow, by our tests, and can be under half the real one."]}, "run_times": {"this_property": ["r²SCAN+SOC single point with band energies, 3 runs (18 atoms, 72 k-points): from 42 s (bands at 36 k-points) to 1.8 min (bands at 151 k-points) on 16 vCPUs (AMD EPYC), summing to 3.6 min.", "r²SCAN+SOC single point with band energies, 2 runs (18 atoms, 72 k-points): 5.5 min (bands at 154 k-points) and 6.9 min (bands at 153 k-points) on 16 vCPUs (Intel Xeon).", "BoltzTraP2, band interpolation and Boltzmann transport, 3 runs (18 atoms, 34 bands): from 29 s to 34 s (both of those: 533 irreducible k-points) on 4 vCPUs (AMD EPYC), summing to 93 s.", "BoltzTraP2, band interpolation and search for valleys (18 atoms, 34 bands, 232 irreducible k-points): 3 s on 4 vCPUs (AMD EPYC).", "Together these used 4.4 vCPU-hours."]}}